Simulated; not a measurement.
{"material": "amorphous Ho₀.₈Mg₀.₂O₁.₄ on InGaP₂", "family": "amorphous insulators on silicon, germanium and other cubic channels", "design": {"channel": "InGaP2", "host": "Ho", "guest": "Mg", "share": 0.2, "nitrogen": 0}, "what": "one periodic stack of amorphous Ho₀.₈Mg₀.₂O₁.₄ and InGaP₂(001), with two interfaces", "formula": "Ga24Ho44In24Mg11O89P40", "method": "A stack is periodic, with two abrupt interfaces on InGaP₂(001), and has no native oxide, interlayer, hydrogen or fixed charge. Both of the channel's faces end in Ga and In. The insulator has just enough extra anions to take the electrons of the faces' cut bonds. The channel is an unstrained, ordered cell of eight atoms, and not a random alloy. The insulator was melted and quenched between the faces by the learned potential PET-MAD, with every mass set to 25 u, under restraints that keep the channel whole, its back bonds free of anions, the anions apart and the film unpolarised. Then r²SCAN relaxed it for up to about eight steps at one k-point, with the channel's inner planes held, and lined up the two sides by the potentials at their atoms. The insulator's edges are medians over 6 cells of the glass alone, which PET-MAD quenched and r²SCAN relaxed. They are from PBE0 with 1/ε∞ of exact exchange, in one snapshot of PET-MAD's zero-point and 300 K vibrations. The channel's edges are HSE06's at r²SCAN's lattice, with the valence edge raised as spin–orbit coupling raises r²SCAN's. The code is our DFT code, but for the channel's lattice and spin–orbit shift and the glass's ε∞, which are VASP's.", "check_against_measurements": {"summary": "This method failed its check, against internal photoemission from one group on 12 channels and photoemission from seven groups on silicon. Between channels, a change in the insulator's conduction edge over the channel's valence edge was 0.68 eV off (root mean square), where 0.5 was allowed and predicting no change gives 0.70. A change of insulator was 0.69 eV off for electrons, against 0.64, and 0.87 for holes, against 0.92. Without silica, both were about twice as far off as predicting no change. Against internal photoemission, the conduction edges of insulators other than silica lay 0.5 eV too low on silicon, on average, and 0.5 eV too high on germanium. Barriers for holes were 0.7 eV too high on average, and Al₂O₃'s and HfO₂'s on silicon 0.9 to 2.3 eV too high. Nine of the alloy channels weren't compared, SiGe among them. The channel's gap, which the barrier for electrons subtracts, is unchecked, as are the density, the permittivity and the bonds.", "properties": {}}, "known_limit": "Where our DFT code holds a lanthanide's 4f shell in the core, it uses pslibrary's PAW files with an added f projector. That projector was set by agreement with VASP, so a repeat in VASP isn't wholly independent.", "caveats": ["The potential feels no long-range field, and it sets where the ions near the interface end up, and so the interface's dipole. Melting eight pairs again in r²SCAN moved their mean barriers by up to 0.7 eV, and the standard errors leave that out.", "A stack has a gap if r²SCAN gives it over 0.3 eV at its one k-point. The others are averaged in, and the mean is unsound if they are the majority.", "The learned potential treated Ho as Y. DFT has Ho with its 4f shell in the core, so the edges leave out any 4f levels.", "By our own rule, a cell is partly crystallised if its cations' strongest Bragg peak is over half a perfect crystal's. Glassy ones have 0.15 to 0.4 of it, and some lie between.", "The hybrid's gaps of these glasses can miss those of real films by about 2 eV either way. Silica's is 9.9 eV against a measured 8.9 (Afanas'ev and Stesmans, 2000)."], "this_stack": {"electron_barrier_ev": 1.962, "hole_barrier_ev": 1.836, "r2scan_gap_at_one_k_point_ev": 2.03}, "mean_of_all_stacks": {"electron_barrier_ev": 1.529, "hole_barrier_ev": 2.268, "percent_with_a_gap": 100.0}, "partly_crystallised": false, "strongest_bragg_peak_of_the_cations": 0.306, "mean_atom_of_the_channel_faces": {"bonds_to_insulator_anions": 2.0, "bonds_to_insulator_cations": 0.188, "bonds_along_the_face": 0.0, "share_with_under_four_bonds": 0.062}, "largest_force_left_ev_angstrom": 0.166, "quench_ps": 13.8, "structure_from_learned_potential": {"lattice_angstrom": [[11.355, 0.0, 0.0], [0.0, 11.355, 0.0], [0.0, 0.0, 32.755]], "sites_fractional": [["Ga", 0.9694, 0.9841, 0.4405], ["In", 0.2618, 0.2567, 0.4319], ["Ga", 0.0257, 0.4986, 0.4377], ["In", 0.2182, 0.7381, 0.4414], ["Ga", 0.5335, 0.0261, 0.4175], ["In", 0.7358, 0.2511, 0.4411], ["Ga", 0.4788, 0.4966, 0.4308], ["In", 0.7788, 0.7503, 0.4361], ["P", 0.1168, 0.368, 0.3898], ["P", 0.3813, 0.1234, 0.3863], ["P", 0.1026, 0.8749, 0.3943], ["P", 0.3719, 0.6367, 0.3913], ["P", 0.6149, 0.3809, 0.3917], ["P", 0.874, 0.1271, 0.3958], ["P", 0.6234, 0.861, 0.392], ["P", 0.9011, 0.6196, 0.3917], ["Ga", 0.9958, 0.246, 0.3482], ["In", 0.2404, 0.9903, 0.3473], ["Ga", 0.0014, 0.7498, 0.3471], ["In", 0.2492, 0.5013, 0.3468], ["Ga", 0.5037, 0.2565, 0.3461], ["In", 0.7518, 0.0011, 0.3471], ["Ga", 0.4955, 0.7465, 0.3468], ["In", 0.7541, 0.5024, 0.3483], ["P", 0.1144, 0.125, 0.3033], ["P", 0.3856, 0.375, 0.3033], ["P", 0.1144, 0.625, 0.3033], ["P", 0.3856, 0.875, 0.3033], ["P", 0.6144, 0.125, 0.3033], ["P", 0.8856, 0.375, 0.3033], ["P", 0.6144, 0.625, 0.3033], ["P", 0.8856, 0.875, 0.3033], ["Ga", 0.0, 0.0, 0.26], ["In", 0.25, 0.25, 0.26], ["Ga", 0.0, 0.5, 0.26], ["In", 0.25, 0.75, 0.26], ["Ga", 0.5, 0.0, 0.26], ["In", 0.75, 0.25, 0.26], ["Ga", 0.5, 0.5, 0.26], ["In", 0.75, 0.75, 0.26], ["P", 0.1144, 0.375, 0.2167], ["P", 0.3856, 0.125, 0.2167], ["P", 0.1144, 0.875, 0.2167], ["P", 0.3856, 0.625, 0.2167], ["P", 0.6144, 0.375, 0.2167], ["P", 0.8856, 0.125, 0.2167], ["P", 0.6144, 0.875, 0.2167], ["P", 0.8856, 0.625, 0.2167], ["Ga", 0.0, 0.25, 0.1733], ["In", 0.25, 0.0, 0.1733], ["Ga", 0.0, 0.75, 0.1733], ["In", 0.25, 0.5, 0.1733], ["Ga", 0.5, 0.25, 0.1733], ["In", 0.75, 0.0, 0.1733], ["Ga", 0.5, 0.75, 0.1733], ["In", 0.75, 0.5, 0.1733], ["P", 0.1144, 0.125, 0.13], ["P", 0.3856, 0.375, 0.13], ["P", 0.1144, 0.625, 0.13], ["P", 0.3856, 0.875, 0.13], ["P", 0.6144, 0.125, 0.13], ["P", 0.8856, 0.375, 0.13], ["P", 0.6144, 0.625, 0.13], ["P", 0.8856, 0.875, 0.13], ["Ga", 0.0021, 0.0009, 0.0874], ["In", 0.259, 0.2476, 0.0826], ["Ga", 0.0064, 0.4995, 0.0851], ["In", 0.2572, 0.7415, 0.0871], ["Ga", 0.5084, 0.9951, 0.0869], ["In", 0.752, 0.2478, 0.086], ["Ga", 0.4946, 0.502, 0.0867], ["In", 0.7523, 0.7488, 0.0866], ["P", 0.1248, 0.3826, 0.0384], ["P", 0.4087, 0.1193, 0.0392], ["P", 0.1351, 0.8864, 0.0469], ["P", 0.3708, 0.6058, 0.0407], ["P", 0.6215, 0.3881, 0.0442], ["P", 0.8827, 0.1139, 0.043], ["P", 0.6201, 0.8726, 0.0422], ["P", 0.9039, 0.6431, 0.041], ["Ga", 0.9898, 0.2566, 0.0053], ["In", 0.2917, 0.9663, 0.9994], ["Ga", 0.0219, 0.7823, 0.0003], ["In", 0.1928, 0.528, 0.9802], ["Ga", 0.5418, 0.242, 0.9998], ["In", 0.7762, 0.9701, 0.9942], ["Ga", 0.4901, 0.7415, 0.007], ["In", 0.7736, 0.5071, 0.0038], ["O", 0.4915, 0.4484, 0.8841], ["O", 0.5624, 0.0166, 0.7715], ["Ho", 0.5584, 0.8238, 0.9177], ["O", 0.0325, 0.085, 0.4776], ["O", 0.9465, 0.5754, 0.7545], ["O", 0.7907, 0.3274, 0.7496], ["Ho", 0.7643, 0.5832, 0.6001], ["O", 0.3934, 0.8232, 0.8803], ["O", 0.7366, 0.5481, 0.6962], ["Ho", 0.0424, 0.0229, 0.9257], ["O", 0.1952, 0.6719, 0.8805], ["O", 0.3721, 0.7555, 0.6972], ["Ho", 0.2701, 0.2496, 0.57], ["O", 0.3554, 0.5773, 0.8195], ["O", 0.4299, 0.3151, 0.9667], ["O", 0.0969, 0.7844, 0.7029], ["O", 0.3375, 0.2974, 0.7151], ["Ho", 0.383, 0.4484, 0.7629], ["O", 0.3058, 0.0806, 0.813], ["O", 0.2985, 0.3369, 0.6269], ["O", 0.4773, 0.8328, 0.5369], ["Ho", 0.0805, 0.8223, 0.6189], ["O", 0.9421, 0.8987, 0.9722], ["O", 0.7943, 0.2043, 0.6336], ["Mg", 0.7196, 0.829, 0.6125], ["Ho", 0.0515, 0.5244, 0.5882], ["O", 0.8952, 0.861, 0.4688], ["Ho", 0.0254, 0.0105, 0.819], ["O", 0.595, 0.1219, 0.4549], ["Ho", 0.5804, 0.6708, 0.5257], ["O", 0.708, 0.469, 0.9443], ["O", 0.6417, 0.9345, 0.8614], ["O", 0.8804, 0.8911, 0.7953], ["Mg", 0.0492, 0.6381, 0.9083], ["O", 0.8781, 0.3628, 0.9893], ["Ho", 0.9167, 0.7616, 0.5337], ["Ho", 0.0409, 0.312, 0.8984], ["O", 0.2152, 0.2314, 0.4915], ["Ho", 0.4552, 0.2716, 0.6631], ["Ho", 0.2676, 0.1532, 0.7527], ["O", 0.6545, 0.1944, 0.962], ["O", 0.1229, 0.8412, 0.8024], ["Ho", 0.2724, 0.7602, 0.8291], ["O", 0.3348, 0.5721, 0.9397], ["O", 0.6922, 0.9498, 0.9401], ["O", 0.4158, 0.3591, 0.5458], ["O", 0.8885, 0.4671, 0.635], ["O", 0.1135, 0.1397, 0.5638], ["Ho", 0.3471, 0.1826, 0.927], ["Ho", 0.7178, 0.2914, 0.572], ["Ho", 0.7494, 0.3573, 0.6742], ["Mg", 0.8921, 0.9181, 0.6777], ["O", 0.837, 0.2704, 0.8947], ["O", 0.3913, 0.8314, 0.971], ["O", 0.0941, 0.0613, 0.7475], ["O", 0.154, 0.574, 0.4639], ["O", 0.2145, 0.5303, 0.7363], ["Ho", 0.4717, 0.496, 0.604], ["Ho", 0.5026, 0.0032, 0.5682], ["O", 0.1201, 0.7034, 0.9631], ["O", 0.0009, 0.3915, 0.8364], ["O", 0.3956, 0.3677, 0.4556], ["Ho", 0.9919, 0.7645, 0.7618], ["O", 0.998, 0.9142, 0.5665], ["O", 0.5767, 0.9142, 0.6219], ["Ho", 0.8056, 0.8248, 0.8537], ["Ho", 0.9396, 0.1684, 0.7319], ["O", 0.5906, 0.645, 0.6245], ["O", 0.6615, 0.2024, 0.8357], ["O", 0.8976, 0.667, 0.8833], ["O", 0.4363, 0.8201, 0.7964], ["Ho", 0.294, 0.4943, 0.8783], ["O", 0.027, 0.1945, 0.9547], ["O", 0.2761, 0.8676, 0.6085], ["O", 0.094, 0.1354, 0.869], ["O", 0.6568, 0.4951, 0.5547], ["O", 0.3223, 0.9975, 0.7122], ["O", 0.417, 0.5023, 0.6718], ["Mg", 0.4408, 0.8896, 0.7416], ["Ho", 0.6709, 0.0643, 0.6581], ["Ho", 0.0784, 0.4306, 0.7739], ["Mg", 0.5647, 0.3512, 0.8407], ["O", 0.9327, 0.4118, 0.4727], ["O", 0.8899, 0.2306, 0.5548], ["Ho", 0.5405, 0.6684, 0.8169], ["O", 0.459, 0.1019, 0.633], ["Mg", 0.7908, 0.4874, 0.5047], ["O", 0.4705, 0.5783, 0.4788], ["Ho", 0.9278, 0.6162, 0.682], ["O", 0.2532, 0.3052, 0.8888], ["O", 0.8533, 0.7881, 0.7142], ["O", 0.3799, 0.5995, 0.5558], ["O", 0.7373, 0.6452, 0.4841], ["O", 0.4973, 0.3143, 0.7876], ["Ho", 0.5411, 0.6474, 0.6912], ["O", 0.8099, 0.9642, 0.6282], ["O", 0.901, 0.5625, 0.5488], ["O", 0.101, 0.4778, 0.9255], ["O", 0.6135, 0.2223, 0.6978], ["O", 0.1493, 0.4012, 0.5483], ["Ho", 0.7478, 0.5345, 0.7635], ["O", 0.6933, 0.3297, 0.4958], ["Ho", 0.5085, 0.4894, 0.9484], ["O", 0.5738, 0.6734, 0.9648], ["O", 0.7422, 0.7529, 0.5608], ["O", 0.9332, 0.9533, 0.8766], ["Ho", 0.207, 0.4102, 0.6804], ["O", 0.2324, 0.0296, 0.9439], ["Ho", 0.6732, 0.1035, 0.8966], ["O", 0.0409, 0.9901, 0.6567], ["Ho", 0.756, 0.547, 0.8852], ["O", 0.8978, 0.7257, 0.6283], ["Ho", 0.6277, 0.1971, 0.7643], ["O", 0.2252, 0.8435, 0.4938], ["O", 0.0637, 0.3199, 0.7189], ["Ho", 0.8341, 0.2945, 0.8271], ["O", 0.2322, 0.3242, 0.7939], ["O", 0.7159, 0.7175, 0.7932], ["Ho", 0.1821, 0.0304, 0.5143], ["Ho", 0.0242, 0.2714, 0.5118], ["O", 0.9112, 0.1507, 0.7949], ["O", 0.4807, 0.1056, 0.8914], ["Ho", 0.9447, 0.0846, 0.5982], ["O", 0.1094, 0.6958, 0.5671], ["Ho", 0.5061, 0.2382, 0.5038], ["O", 0.798, 0.0376, 0.7129], ["Mg", 0.2257, 0.6677, 0.6974], ["O", 0.6066, 0.3682, 0.6275], ["O", 0.3639, 0.0988, 0.5351], ["Mg", 0.15, 0.9527, 0.7044], ["Mg", 0.2901, 0.7438, 0.9272], ["Ho", 0.2979, 0.7683, 0.5515], ["O", 0.6413, 0.6924, 0.8767], ["Mg", 0.2283, 0.2126, 0.8396], ["Ho", 0.4715, 0.9926, 0.8325], ["O", 0.5456, 0.5674, 0.7572], ["O", 0.1211, 0.5746, 0.654], ["Mg", 0.7754, 0.3077, 0.9477], ["O", 0.7091, 0.4579, 0.828], ["Ho", 0.7191, 0.8859, 0.7518], ["Ho", 0.4079, 0.9107, 0.6562], ["O", 0.5797, 0.8532, 0.7056], ["O", 0.6085, 0.1525, 0.5522], ["Ho", 0.3097, 0.4794, 0.5077]]}, "structure_after_r2scan": {"lattice_angstrom": [[11.355, 0.0, 0.0], [0.0, 11.355, 0.0], [0.0, 0.0, 32.755]], "sites_fractional": [["Ga", 0.9656, 0.9854, 0.4412], ["In", 0.2591, 0.2611, 0.4323], ["Ga", 0.0251, 0.4969, 0.4393], ["In", 0.2185, 0.7372, 0.443], ["Ga", 0.5325, 0.0297, 0.419], ["In", 0.7348, 0.2563, 0.4433], ["Ga", 0.4734, 0.4988, 0.4331], ["In", 0.775, 0.7515, 0.4359], ["P", 0.1139, 0.3698, 0.3895], ["P", 0.3798, 0.1261, 0.387], ["P", 0.1016, 0.8744, 0.3954], ["P", 0.3704, 0.6381, 0.3918], ["P", 0.6118, 0.3829, 0.3931], ["P", 0.8721, 0.1303, 0.3965], ["P", 0.6199, 0.8632, 0.3925], ["P", 0.9001, 0.6198, 0.3925], ["Ga", 0.9949, 0.2451, 0.3484], ["In", 0.2402, 0.9901, 0.3481], ["Ga", 0.0014, 0.7496, 0.3479], ["In", 0.2488, 0.5016, 0.3473], ["Ga", 0.5035, 0.2568, 0.3468], ["In", 0.7515, 0.002, 0.3479], ["Ga", 0.4945, 0.7463, 0.347], ["In", 0.7531, 0.5015, 0.349], ["P", 0.1144, 0.125, 0.3033], ["P", 0.3856, 0.375, 0.3033], ["P", 0.1144, 0.625, 0.3033], ["P", 0.3856, 0.875, 0.3033], ["P", 0.6144, 0.125, 0.3033], ["P", 0.8856, 0.375, 0.3033], ["P", 0.6144, 0.625, 0.3033], ["P", 0.8856, 0.875, 0.3033], ["Ga", 0.0, 0.0, 0.26], ["In", 0.25, 0.25, 0.26], ["Ga", 0.0, 0.5, 0.26], ["In", 0.25, 0.75, 0.26], ["Ga", 0.5, 0.0, 0.26], ["In", 0.75, 0.25, 0.26], ["Ga", 0.5, 0.5, 0.26], ["In", 0.75, 0.75, 0.26], ["P", 0.1144, 0.375, 0.2167], ["P", 0.3856, 0.125, 0.2167], ["P", 0.1144, 0.875, 0.2167], ["P", 0.3856, 0.625, 0.2167], ["P", 0.6144, 0.375, 0.2167], ["P", 0.8856, 0.125, 0.2167], ["P", 0.6144, 0.875, 0.2167], ["P", 0.8856, 0.625, 0.2167], ["Ga", 0.0, 0.25, 0.1733], ["In", 0.25, 0.0, 0.1733], ["Ga", 0.0, 0.75, 0.1733], ["In", 0.25, 0.5, 0.1733], ["Ga", 0.5, 0.25, 0.1733], ["In", 0.75, 0.0, 0.1733], ["Ga", 0.5, 0.75, 0.1733], ["In", 0.75, 0.5, 0.1733], ["P", 0.1144, 0.125, 0.13], ["P", 0.3856, 0.375, 0.13], ["P", 0.1144, 0.625, 0.13], ["P", 0.3856, 0.875, 0.13], ["P", 0.6144, 0.125, 0.13], ["P", 0.8856, 0.375, 0.13], ["P", 0.6144, 0.625, 0.13], ["P", 0.8856, 0.875, 0.13], ["Ga", 0.0005, 0.0014, 0.0868], ["In", 0.2578, 0.2487, 0.0816], ["Ga", 0.0041, 0.4995, 0.0837], ["In", 0.2546, 0.7437, 0.0868], ["Ga", 0.5064, 0.996, 0.0861], ["In", 0.7504, 0.249, 0.0852], ["Ga", 0.4916, 0.5025, 0.0861], ["In", 0.7503, 0.75, 0.086], ["P", 0.1184, 0.3768, 0.0359], ["P", 0.406, 0.119, 0.0379], ["P", 0.1302, 0.8857, 0.0456], ["P", 0.3629, 0.6037, 0.0404], ["P", 0.6146, 0.3846, 0.0435], ["P", 0.8766, 0.1092, 0.042], ["P", 0.6135, 0.8695, 0.0414], ["P", 0.899, 0.6424, 0.0398], ["Ga", 0.9758, 0.2538, 0.0028], ["In", 0.2846, 0.9681, 0.9975], ["Ga", 0.0162, 0.7813, 0.9986], ["In", 0.1871, 0.5246, 0.9785], ["Ga", 0.5393, 0.2397, 0.9964], ["In", 0.7678, 0.9651, 0.9924], ["Ga", 0.4794, 0.7402, 0.0056], ["In", 0.7613, 0.5089, 0.0034], ["O", 0.4807, 0.4445, 0.8815], ["O", 0.5495, 0.0089, 0.7719], ["Ho", 0.5502, 0.8116, 0.9157], ["O", 0.0258, 0.0851, 0.4789], ["O", 0.938, 0.5648, 0.7548], ["O", 0.7738, 0.3206, 0.7503], ["Ho", 0.7663, 0.5962, 0.6015], ["O", 0.3841, 0.8166, 0.8789], ["O", 0.729, 0.5408, 0.6953], ["Ho", 0.0278, 0.024, 0.9236], ["O", 0.1878, 0.6663, 0.8793], ["O", 0.3622, 0.7338, 0.6906], ["Ho", 0.2721, 0.2398, 0.5752], ["O", 0.341, 0.5672, 0.8174], ["O", 0.4274, 0.3111, 0.963], ["O", 0.0876, 0.7723, 0.7063], ["O", 0.323, 0.2886, 0.7121], ["Ho", 0.3725, 0.4358, 0.7609], ["O", 0.2963, 0.0708, 0.8118], ["O", 0.2815, 0.3534, 0.6267], ["O", 0.4807, 0.8351, 0.5465], ["Ho", 0.0762, 0.8174, 0.6159], ["O", 0.9357, 0.8978, 0.9705], ["O", 0.8079, 0.195, 0.6411], ["Mg", 0.6646, 0.8327, 0.6088], ["Ho", 0.0487, 0.5222, 0.5882], ["O", 0.8899, 0.8619, 0.4688], ["Ho", 0.0098, 0.0026, 0.8181], ["O", 0.5941, 0.1283, 0.4554], ["Ho", 0.5766, 0.6729, 0.5268], ["O", 0.6981, 0.4695, 0.944], ["O", 0.6287, 0.9237, 0.8609], ["O", 0.8691, 0.8813, 0.7955], ["Mg", 0.0412, 0.6333, 0.9068], ["O", 0.8656, 0.364, 0.9908], ["Ho", 0.9042, 0.7654, 0.5324], ["Ho", 0.0305, 0.3135, 0.8943], ["O", 0.2047, 0.2326, 0.4903], ["Ho", 0.4414, 0.2768, 0.66], ["Ho", 0.2616, 0.1415, 0.7514], ["O", 0.6521, 0.191, 0.9581], ["O", 0.1115, 0.8342, 0.8028], ["Ho", 0.2629, 0.7507, 0.8275], ["O", 0.3288, 0.568, 0.9381], ["O", 0.6787, 0.9405, 0.9392], ["O", 0.4112, 0.3571, 0.5477], ["O", 0.8777, 0.466, 0.634], ["O", 0.1118, 0.1344, 0.5634], ["Ho", 0.3378, 0.1821, 0.9245], ["Ho", 0.7132, 0.2948, 0.5688], ["Ho", 0.739, 0.3537, 0.6727], ["Mg", 0.8786, 0.88, 0.6706], ["O", 0.8321, 0.326, 0.8903], ["O", 0.3806, 0.8301, 0.9694], ["O", 0.0861, 0.0583, 0.7459], ["O", 0.1541, 0.5723, 0.4646], ["O", 0.2066, 0.5144, 0.7335], ["Ho", 0.4815, 0.4946, 0.6014], ["Ho", 0.4806, 0.021, 0.5708], ["O", 0.1121, 0.6986, 0.9617], ["O", 0.9985, 0.3813, 0.8318], ["O", 0.3909, 0.3704, 0.4582], ["Ho", 0.9802, 0.7533, 0.7628], ["O", 0.9877, 0.9076, 0.5665], ["O", 0.5511, 0.9484, 0.6281], ["Ho", 0.7931, 0.8136, 0.8532], ["Ho", 0.9273, 0.1551, 0.7293], ["O", 0.5899, 0.6628, 0.6245], ["O", 0.6588, 0.1983, 0.8366], ["O", 0.8895, 0.6584, 0.8811], ["O", 0.4282, 0.8069, 0.7963], ["Ho", 0.2853, 0.4892, 0.8772], ["O", 0.9846, 0.1941, 0.9491], ["O", 0.2676, 0.8659, 0.6075], ["O", 0.0782, 0.1315, 0.8673], ["O", 0.649, 0.5046, 0.5581], ["O", 0.3115, 0.9814, 0.7117], ["O", 0.4465, 0.4801, 0.6691], ["Mg", 0.4371, 0.8845, 0.743], ["Ho", 0.6808, 0.0633, 0.6614], ["Ho", 0.0687, 0.4186, 0.7711], ["Mg", 0.5569, 0.3443, 0.8391], ["O", 0.9312, 0.4114, 0.4746], ["O", 0.8838, 0.2232, 0.557], ["Ho", 0.5319, 0.6526, 0.8167], ["O", 0.3887, 0.1309, 0.6175], ["Mg", 0.7922, 0.4937, 0.5052], ["O", 0.4658, 0.583, 0.4803], ["Ho", 0.9247, 0.6025, 0.6832], ["O", 0.2442, 0.3, 0.8855], ["O", 0.8427, 0.772, 0.7155], ["O", 0.3816, 0.5995, 0.556], ["O", 0.7357, 0.6516, 0.4858], ["O", 0.4849, 0.3013, 0.7868], ["Ho", 0.5377, 0.6379, 0.6912], ["O", 0.7903, 0.9495, 0.6248], ["O", 0.8959, 0.5695, 0.5502], ["O", 0.0979, 0.4723, 0.9233], ["O", 0.5965, 0.2135, 0.6963], ["O", 0.1427, 0.3995, 0.5485], ["Ho", 0.7374, 0.5294, 0.7623], ["O", 0.6917, 0.3354, 0.4988], ["Ho", 0.5026, 0.4866, 0.9451], ["O", 0.5622, 0.6694, 0.9642], ["O", 0.7361, 0.7578, 0.5618], ["O", 0.9178, 0.949, 0.8756], ["Ho", 0.1822, 0.3943, 0.68], ["O", 0.2163, 0.0409, 0.9444], ["Ho", 0.6542, 0.0902, 0.8952], ["O", 0.0265, 0.9745, 0.6556], ["Ho", 0.7553, 0.5297, 0.8835], ["O", 0.9071, 0.723, 0.6325], ["Ho", 0.6158, 0.1887, 0.7633], ["O", 0.2299, 0.8464, 0.4946], ["O", 0.0382, 0.314, 0.7162], ["Ho", 0.825, 0.2941, 0.8227], ["O", 0.2218, 0.3102, 0.7893], ["O", 0.705, 0.7089, 0.7931], ["Ho", 0.1826, 0.0363, 0.512], ["Ho", 0.0224, 0.2686, 0.5149], ["O", 0.901, 0.1444, 0.7925], ["O", 0.4677, 0.0957, 0.89], ["Ho", 0.9358, 0.0741, 0.5989], ["O", 0.1148, 0.6887, 0.5674], ["Ho", 0.4963, 0.238, 0.5037], ["O", 0.7901, 0.0199, 0.7133], ["Mg", 0.2121, 0.6552, 0.6966], ["O", 0.6068, 0.3522, 0.6239], ["O", 0.3632, 0.1038, 0.5275], ["Mg", 0.1336, 0.9415, 0.7046], ["Mg", 0.2815, 0.7388, 0.926], ["Ho", 0.2978, 0.7671, 0.552], ["O", 0.6343, 0.6796, 0.8764], ["Mg", 0.2147, 0.2049, 0.8369], ["Ho", 0.4575, 0.9781, 0.8321], ["O", 0.5358, 0.557, 0.7569], ["O", 0.1093, 0.5625, 0.6547], ["Mg", 0.775, 0.308, 0.9456], ["O", 0.6961, 0.4548, 0.825], ["Ho", 0.7114, 0.8733, 0.7514], ["Ho", 0.3892, 0.8956, 0.657], ["O", 0.5696, 0.8357, 0.7075], ["O", 0.5995, 0.1562, 0.5527], ["Ho", 0.3029, 0.4764, 0.5112]]}, "definitions": "The barrier for holes is the channel's valence edge less the insulator's, and that for electrons is the insulator's conduction edge less the channel's. By our own rule, the glass's valence edge passes over one filled level for every 20 anions, which in oxides usually puts it 0.2 to 0.7 eV under the highest, and with nitrogen can put it further. Its conduction edge passes over up to as many empty levels that are spread over fewer than ten atoms.", "run_times": ["r²SCAN and HSE06 on the channel's crystal in our DFT code (8 atoms): 85 s on 16 vCPUs (Intel Xeon).", "melt, quench and vibrations of the glass with PET-MAD, 6 runs (96 atoms): 2,097 to 2,269 s each on 4 vCPUs (AMD EPYC).", "r²SCAN relaxation of the glass in our DFT code, 6 runs (96 atoms): 159 to 486 s each on 16 vCPUs (AMD EPYC, Intel Xeon).", "levels of the glass in our DFT code, once with HSE06 and twice with dielectric-dependent PBE0, 6 runs (96 atoms): 196 to 434 s each on 16 vCPUs (AMD EPYC, Intel Xeon).", "melt and quench of the insulator on the channel with PET-MAD, 10 runs (232 atoms): 921 to 1,256 s each on 16 vCPUs (AMD EPYC).", "r²SCAN relaxation of the stack in our DFT code, 10 runs (232 atoms): 219 to 548 s each on 16 vCPUs (AMD EPYC, Intel Xeon)."]}